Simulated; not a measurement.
{"material": "amorphous Ti₅₁Ba₃₀Ge₁₁Si₈ oxide", "family": "optical oxide films and glasses", "design": {"base": "Ti", "second": "Si", "second_percent": 8, "third": "Ba", "third_percent": 30, "fourth": "Ge", "fourth_percent": 11}, "nominal_atomic_percent": {"Ba": 11.11, "Ge": 4.07, "O": 62.96, "Si": 2.96, "Ti": 18.89}, "method": "One cell of this glass, which learned potentials quenched from the melt and DFT then relaxed. One cell's values scatter about the glass's. Springs kept the hot anions from pairing. So fast a quench leaves more disorder than a real glass has, and the composition may really crystallise or unmix. VASP then calculated the cells in r²SCAN+rVV10 at one k-point, without spin. A cell counts as relaxed if no force is over 0.15 eV/Å. A learned potential proposes how the ions follow a strain or a field, and directions in which it slides are pinned. That can leave one cell's modulus a fifth too high. The moduli are Voigt's averages, an upper bound. Neighbours are counted within 1.32 times the cation's usual distance to its three nearest anions, and their means are over the cations. The mean bond length averages each kind of bond's median. The formation energy is from the elements' crystals and molecules, whose runs had their own cutoff and k-meshes, with no correction. The electrons' responses are plain r²SCAN's. The spectrum is of independent electrons on a finer mesh, with the empty bands raised by HSE06's shift. Tauc's line is fitted where α is 30,000 to 200,000 per cm, and no gap is given where it ends well below the cells' lowest transitions. The index is at 633 nm, from ε∞ in a finite field, with that spectrum's dispersion.", "check_against_measurements": {"summary": "Against measurements on dense films and bulk glasses of oxides and oxynitrides, this method's mean error, and its root-mean-square error in a change, were: density 1% low and 5% (45 cases); Young's modulus 18% low and 21% (29 cases); index 1% high and 3% (34 cases); dielectric constant κ 3% low and 37% (76 cases); Tauc gap 13% low and 23% (31 cases, and 1 with no value). Over amorphous materials of all sorts, they were 1% high and 2% for 50 bond lengths, and 1% high and 13% for 53 coordination numbers. No formation energy or thermal conductivity was compared.", "properties": {"density": {"bar": "met", "least_change_taken_as_resolved": "12%"}, "Young's modulus": {"bar": "missed, with an error in a change of 21% (23% among films), against a bar of 11% and 64% for predicting no change", "least_change_taken_as_resolved": "26%"}, "refractive index": {"bar": "missed, with an error in a change of 4.1% among films, against a bar of 3.5% and 19% for predicting no change", "least_change_taken_as_resolved": "7%"}, "dielectric constant κ": {"bar": "missed, with an error in a change of 37% (45% among films), against a bar of 15% and 90% for predicting no change", "least_change_taken_as_resolved": "57%"}, "Tauc gap": {"bar": "missed, with an error in a change of 23%, against a bar of 9% and 39% for predicting no change", "least_change_taken_as_resolved": "26%"}, "mean bond length": {"bar": "missed, with an error in a change of 2.7% among films, against a bar of 2% and 22% for predicting no change", "least_change_taken_as_resolved": "4%"}, "mean coordination number": {"bar": "missed, with an error in a change of 13% (15% among films), against a bar of 10% and 69% for predicting no change", "least_change_taken_as_resolved": "17%"}}}, "atoms_in_the_cell": {"Ba": 11, "Ge": 4, "O": 63, "Si": 3, "Ti": 19}, "density_g_per_cm3": 4.334, "youngs_modulus_gpa": 79.156, "mean_coordination": 6.054, "mean_bond_length_angstrom": 2.274, "formation_energy_ev_per_atom": -3.169, "bulk_modulus_gpa": 72.326, "shear_modulus_gpa": 30.038, "failures": [], "structure_from_the_learned_potential": {"cubic_cell_side_angstrom": 11.345, "positions_angstrom": {"Ba": [[10.778, 10.763, 4.159], [0.343, 4.742, 6.985], [6.915, 1.212, 7.914], [9.621, 7.162, 3.98], [6.725, 9.443, 4.953], [2.642, 7.399, 4.905], [10.118, 7.151, 10.703], [8.222, 2.962, 1.222], [6.019, 8.607, 9.435], [5.18, 0.774, 0.635], [0.698, 1.343, 1.267]], "Ge": [[3.982, 10.306, 7.036], [2.309, 7.922, 8.321], [9.683, 9.631, 7.404], [1.086, 4.083, 10.464]], "O": [[5.024, 5.046, 2.244], [8.264, 9.074, 0.075], [1.298, 9.176, 8.951], [4.593, 5.451, 5.242], [1.263, 4.123, 0.886], [8.289, 0.007, 1.061], [11.021, 10.813, 7.154], [0.459, 5.728, 4.415], [7.262, 5.605, 4.264], [5.225, 7.695, 3.511], [9.762, 1.588, 2.953], [3.672, 10.197, 5.284], [0.636, 3.071, 3.374], [4.243, 2.35, 4.445], [9.178, 9.482, 5.736], [11.208, 2.737, 10.411], [2.468, 3.645, 5.594], [2.123, 0.935, 4.066], [2.515, 4.748, 3.076], [1.377, 8.077, 11.283], [7.201, 5.179, 0.212], [6.372, 9.709, 1.872], [9.853, 7.961, 7.976], [0.673, 8.631, 3.716], [5.213, 7.338, 0.64], [6.466, 3.078, 9.608], [3.438, 7.426, 9.576], [6.219, 3.15, 5.559], [10.554, 10.195, 10.431], [4.34, 1.565, 9.547], [0.465, 5.399, 9.606], [11.028, 1.859, 5.498], [4.063, 10.638, 2.657], [4.008, 9.404, 0.228], [3.238, 5.713, 0.301], [6.78, 11.077, 10.17], [1.813, 0.286, 10.382], [8.779, 9.31, 2.818], [5.804, 0.542, 4.688], [0.086, 6.71, 1.878], [2.537, 3.245, 9.902], [9.835, 2.288, 8.051], [7.358, 4.883, 7.583], [7.919, 6.626, 9.386], [8.584, 10.438, 8.501], [7.087, 7.761, 6.956], [6.467, 2.372, 2.854], [9.99, 4.416, 2.855], [5.38, 5.339, 9.779], [3.056, 2.418, 2.056], [4.691, 3.597, 0.231], [5.657, 10.441, 7.335], [0.77, 10.083, 1.322], [8.988, 1.417, 10.344], [9.204, 5.794, 6.163], [8.821, 3.232, 5.28], [4.335, 3.669, 7.731], [1.22, 2.06, 7.935], [2.911, 7.975, 2.108], [2.947, 0.16, 7.694], [1.652, 6.804, 7.222], [9.0, 4.04, 9.887], [3.594, 8.627, 7.302]], "Si": [[9.763, 2.637, 9.644], [5.904, 2.121, 4.292], [7.981, 9.812, 1.525]], "Ti": [[5.447, 5.523, 0.366], [5.541, 5.943, 3.738], [3.183, 4.17, 1.472], [11.156, 1.296, 7.172], [7.806, 4.582, 5.768], [1.107, 8.384, 1.999], [4.649, 3.47, 9.665], [3.834, 0.227, 4.134], [0.911, 9.93, 10.628], [0.468, 5.084, 2.793], [4.263, 3.79, 5.988], [10.177, 2.874, 4.012], [8.51, 10.879, 10.487], [4.688, 8.927, 1.834], [3.158, 7.516, 0.024], [2.355, 2.814, 3.899], [2.557, 1.325, 9.089], [8.35, 6.802, 7.568], [7.267, 4.837, 9.544]]}}, "structure_relaxed_by_dft": {"cubic_cell_side_angstrom": 11.336, "positions_angstrom": {"Ba": [[10.79, 10.766, 4.163], [0.336, 4.722, 6.96], [6.9, 1.215, 7.909], [9.618, 7.152, 3.981], [6.727, 9.444, 4.938], [2.634, 7.377, 4.895], [10.135, 7.168, 10.669], [8.215, 2.93, 1.219], [5.995, 8.609, 9.406], [5.176, 0.783, 0.644], [0.675, 1.358, 1.252]], "Ge": [[3.974, 10.283, 7.02], [2.292, 7.894, 8.319], [9.681, 9.635, 7.397], [1.092, 4.088, 10.455]], "O": [[5.015, 5.037, 2.261], [8.26, 9.083, 0.067], [1.286, 9.163, 8.949], [4.59, 5.461, 5.241], [1.257, 4.115, 0.894], [8.276, 0.023, 1.06], [11.026, 10.815, 7.149], [0.456, 5.714, 4.407], [7.261, 5.611, 4.276], [5.22, 7.693, 3.506], [9.766, 1.581, 2.953], [3.648, 10.162, 5.267], [0.635, 3.074, 3.365], [4.23, 2.373, 4.442], [9.171, 9.499, 5.727], [11.2, 2.74, 10.397], [2.465, 3.648, 5.594], [2.113, 0.931, 4.066], [2.518, 4.741, 3.078], [1.375, 8.071, 11.277], [7.202, 5.174, 0.216], [6.363, 9.706, 1.868], [9.852, 7.961, 7.969], [0.663, 8.612, 3.715], [5.197, 7.32, 0.66], [6.466, 3.078, 9.619], [3.42, 7.39, 9.575], [6.21, 3.149, 5.561], [10.561, 10.217, 10.428], [4.352, 1.56, 9.529], [0.477, 5.405, 9.582], [11.037, 1.875, 5.497], [4.05, 10.624, 2.651], [4.0, 9.383, 0.218], [3.239, 5.698, 0.31], [6.762, 11.079, 10.16], [1.836, 0.288, 10.387], [8.78, 9.308, 2.812], [5.766, 0.541, 4.71], [0.075, 6.704, 1.869], [2.554, 3.238, 9.927], [9.842, 2.29, 8.031], [7.348, 4.871, 7.59], [7.904, 6.634, 9.377], [8.575, 10.431, 8.503], [7.097, 7.749, 6.93], [6.447, 2.347, 2.852], [9.977, 4.408, 2.837], [5.371, 5.335, 9.781], [3.045, 2.406, 2.052], [4.709, 3.593, 0.246], [5.653, 10.426, 7.323], [0.779, 10.083, 1.321], [8.97, 1.426, 10.325], [9.205, 5.775, 6.171], [8.81, 3.229, 5.261], [4.335, 3.656, 7.728], [1.242, 2.086, 7.938], [2.898, 7.971, 2.114], [2.931, 0.144, 7.684], [1.63, 6.793, 7.2], [9.002, 4.051, 9.867], [3.598, 8.604, 7.32]], "Si": [[9.755, 2.641, 9.625], [5.885, 2.118, 4.299], [7.976, 9.815, 1.524]], "Ti": [[5.449, 5.505, 0.38], [5.542, 5.945, 3.744], [3.192, 4.161, 1.474], [11.176, 1.302, 7.169], [7.802, 4.579, 5.773], [1.094, 8.383, 1.997], [4.647, 3.473, 9.66], [3.816, 0.212, 4.131], [0.921, 9.934, 10.622], [0.463, 5.075, 2.777], [4.254, 3.8, 5.984], [10.176, 2.879, 4.005], [8.494, 10.876, 10.471], [4.682, 8.911, 1.832], [3.151, 7.503, 0.028], [2.355, 2.814, 3.893], [2.572, 1.319, 9.079], [8.355, 6.799, 7.568], [7.265, 4.839, 9.542]]}}, "run_times": ["melt and quench on the learned potential PET-MAD-S 1.6 (with VASP's single points, to correct its pressure), 6 runs (97 to 100 atoms): 4,917 to 11,670 s each on 4 vCPUs (AMD EPYC, Intel Xeon).", "r²SCAN+rVV10 relaxation in VASP, 6 runs (97 to 100 atoms): 699 to 1,421 s each on 16 vCPUs (AMD EPYC, Intel Xeon).", "r²SCAN response to a field in VASP, 4 runs (100 atoms): 1,286 to 3,717 s each on 16 vCPUs (AMD EPYC, Intel Xeon).", "r²SCAN+rVV10 force constants in VASP, 4 runs (100 atoms): 1,467 to 2,074 s each on 16 vCPUs (AMD EPYC, Intel Xeon).", "r²SCAN+rVV10 elastic constants in VASP, 6 runs (97 to 100 atoms): 2,414 to 5,801 s each on 16 vCPUs (AMD EPYC, Intel Xeon).", "HSE06 levels in VASP, 4 runs (100 atoms): 309 to 628 s each on 16 vCPUs (AMD EPYC, Intel Xeon).", "r²SCAN optical spectrum in VASP, 4 runs (100 atoms): 892 to 1,486 s each on 16 vCPUs (AMD EPYC, Intel Xeon)."]}